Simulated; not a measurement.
{"formula": "CaLaCo4", "space_group": "R3m", "property": "relaxed structure and formation energy", "method": {"name": "r²SCAN", "program": "dft", "known_error": "On magnetic metals in our tests, it missed measured formation enthalpies by 0.08 eV per atom and volumes by 2% on average. Its competing phases and elements may have used any of our builds. Put on one zero, their energies agreed within 0.13 meV per atom in nine of ten, but about one magnetic run in fifty ended in another state."}, "notes": ["A learned potential took the relaxation's first steps, and DFT finished it. No distortion of lower symmetry was looked for, except any that an order of spins or orbitals brings, so the crystal may be unstable against one.", "The hull is built from a list of measured and predicted phases of these elements, in the same method. Most of those were relaxed by a learned potential and then loosely by DFT, which in a few left the potential's cell as it was.", "In our tests the cohesive energies of 22 transition metals missed by 0.4 eV per atom on average, and a compound carries its elements' errors in proportion.", "The states at the Fermi level are averaged over about 0.1 eV.", "A label such as Co1 counts that element's sites, in the structure's order.", "Our list of phases has no other structure of this formula, so none was compared.", "r²SCAN puts the magnetic metals Cr, Fe and Co too low in energy beside many of their compounds, so one that has been made can seem unstable, most of all where that element is among its competing phases. In our tests, the formation energies of CoSb, Co₂P, Zr₂Co, HfCo₂, FeGe, FeSi and Cr₃Si lay about 0.1 to 0.2 eV per atom above measured ones, but those of Pt's alloys with Cr or Fe (CrPt₃, FePt, FePt₃ and Fe₃Pt) lay about as far below.", "r²SCAN can give a metal moments that are too large, or that the real one lacks, and can choose the wrong order."], "structure": {"cell": {"a": 4.994, "c": 13.754}, "sites": [["Ca", "3a", 0, 0, 0], ["La", "3a", 0, 0, 0.2386], ["Co", "3a", 0, 0, 0.619], ["Co", "9b", 0.1669, 0.8331, 0.4525]], "relaxed_in": "r²SCAN", "before_relaxation": {"source": "a calculated one from the Alexandria database", "space_group": "F-43m", "cell": {"a": 7.292}, "sites": [["Ca", "4a", 0, 0, 0], ["La", "4c", 0.25, 0.25, 0.25], ["Co", "16e", 0.625, 0.625, 0.625]]}}, "values": {"formation_energy_eV_per_atom": 0.148, "energy_above_hull_meV_per_atom": 172, "cohesive_energy_eV_per_atom": 4.01, "band_gap_eV": 0.0, "states_at_fermi_level_per_eV_per_atom": 0.32, "unenhanced_sommerfeld_coefficient_mJ_per_K2_per_mol_of_atoms": 0.75, "density_g_per_cm3": 6.95, "volume_Å3_per_atom": 16.5, "magnetic_order": "ferromagnetic", "kind_of_order_is_decided_in_this_method": true, "net_moment_μB_per_formula_unit": 4.94, "dimensions_of_bonding": 3, "is_polar": true, "nearest_neighbours_Å": {"Co–Co": 2.49, "Ca–Co": 2.96, "La–Co": 2.96}, "neighbours": {"Ca": "12 Co (3 at 2.96, 6 at 2.99 and 3 at 3.28 Å) and 4 La (3 at 3.16 and 1 at 3.28 Å)", "La": "12 Co (3 at 2.96, 6 at 2.99 and 3 at 3.28 Å) and 4 Ca (3 at 3.16 and 1 at 3.28 Å)", "Co1": "6 Co at 2.71 Å, 3 La at 2.96 Å and 3 Ca at 2.96 Å [icosahedron]", "Co2": "6 Co (2 at 2.49, 2 at 2.50 and 2 at 2.71 Å), 3 Ca (2 at 2.99 and 1 at 3.28 Å) and 3 La (2 at 2.99 and 1 at 3.28 Å) [icosahedron]"}, "lowest_mixture_of_other_formulas": [{"formula": "LaCo3", "space_group": "R-3m", "share_of_atoms": 0.6, "formation_energy_eV_per_atom": -0.036, "structure_is_from": "Alexandria"}, {"formula": "LaCo13", "space_group": "Fm-3c", "share_of_atoms": 0.233, "formation_energy_eV_per_atom": -0.012, "structure_is_from": "the Materials Project"}, {"formula": "Ca", "share_of_atoms": 0.167}], "energy_above_that_mixture_meV_per_atom": 172}, "notes_on_the_results": {"notes": ["The crystal's relaxation began in space group F-43m with 6 atoms in the primitive cell, and didn't keep that symmetry.", "The formation energy is relative to fcc Ca, double hcp La and ferromagnetic fcc Co (lower in r²SCAN than its usual form)."]}, "run_times": {"relaxation_and_ground_state": ["The learned potential PET-OMat, first guess at the structure, which DFT may not use (6 atoms): 10 s on 4 vCPUs (AMD EPYC).", "r²SCAN single point, 2 runs (6 atoms, spin-polarised): 12 s (5×5×5 k-mesh) and 29 s (8×8×8 k-mesh, light settings) on 4 vCPUs (Intel Xeon).", "r²SCAN single point (12 atoms, 256 k-points, spin-polarised, light settings): 2.4 min on 16 vCPUs (Intel Xeon).", "r²SCAN relaxation (6 atoms, 432 k-points, spin-polarised, 5 steps): 21 s on 4 vCPUs (Intel Xeon).", "r²SCAN relaxation, 6 runs (12 atoms, spin-polarised): from 15 s (245 k-points, 7 steps) to 95 s (512 k-points, 6 steps) on 16 vCPUs, summing to 3.8 min.", "r²SCAN single point, 11 runs: from 6 s (6 atoms, 8×8×8 k-mesh, light settings) to 73 s (6 atoms, 1,024 k-points, spin-polarised) on 4 vCPUs (Intel Xeon), summing to 5.8 min.", "r²SCAN single point, 4 runs (12 atoms, spin-polarised): from 30 s to 57 s (both of those: 512 k-points) on 16 vCPUs (Intel Xeon), summing to 2.7 min.", "r²SCAN single point with band energies (6 atoms, 1,024 k-points, bands at 247 k-points, spin-polarised): 60 s on 16 vCPUs (Intel Xeon).", "Together these used 3.1 vCPU-hours."]}}